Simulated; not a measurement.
{"formula": "CoNi3", "space_group": "R-3m", "property": "surface energy and work function", "of": {"face": "(1 0 -1 4)", "termination": "CoNi3, with CoNi3 at 2.01 Å beneath it as cut"}, "method": {"name": "r²SCAN on a slab", "program": "dft", "known_error": "In our r²SCAN tests on four faces of Fe and Ni, work functions were 0.25 to 1.0 eV too low, and Fe's mean surface energy matched measurement; other magnets' are untested."}, "notes": ["The slab was started in the crystal's magnetic order, and no other was tried at the face.", "The surface stress is rough: in our test on one face of a metal, it went from 0.8 to 1.9 N/m with the mesh and the thickness.", "The moments are sizes, for each element's outermost atoms, however deep those lie. Each is within a sphere whose radius is about 0.4 of its atom's shortest bond, so a change in that bond at the face changes the value by that alone.", "The cut breaks 38.0 Ni–Ni (2.45 to 2.47 Å), 9.5 Co–Co (2.45 Å) and 9.5 Co–Ni (2.47 Å) bonds per nm², for the two new faces together.", "The slab is bare and stoichiometric. A learned potential (PET-OMat) chose its cut and starting positions, from which r²SCAN relaxed it. A reconstruction may have been missed, and no other thickness was tried.", "The remaining notes are on the crystal's structure and ground state.", "r²SCAN puts the magnetic metals Cr, Fe and Co too low in energy beside many of their compounds, so one that has been made can seem unstable, most of all where that element is among its competing phases.", "r²SCAN can give a metal moments that are too large, or that the real one lacks, and can choose the wrong order."], "values": {"surface_energy_J_per_m2": 2.19, "work_function_eV": 4.93, "tensile_surface_stress_averaged_over_directions_N_per_m": 2.2, "outer_atoms_move_out_from_slab_middle_A": {"Ni": -0.02, "Co": -0.06}, "moment_within_spheres_of_topmost_atoms_μB": {"Ni": 0.84, "Co": 2.03}, "their_moment_within_spheres_in_the_crystal_μB": {"Ni": 0.77, "Co": 1.97}}, "structure": {"cell": {"a": 2.454, "c": 24.272}, "sites": [["Co", "3a", 0, 0, 0], ["Ni", "3b", 0, 0, 0.5], ["Ni", "6c", 0, 0, 0.2502]], "relaxed_in": "r²SCAN", "starting_structure": "a calculated one from the Alexandria database", "slab": {"atoms": 24, "thickness_A": 12.0, "surface_cell": {"a": 2.45, "b": 8.57, "gamma": 90.0}}}, "ground_state": {"method": "r²SCAN", "program": "dft", "energy_above_hull_meV_per_atom": 16, "magnetic_order": "ferromagnetic"}, "run_times": {"this_property": ["The learned potential PET-OMat, first guess at the structure, which DFT may not use (4 atoms): 13 s on 4 vCPUs (Intel Xeon).", "The learned potential PET-OMat, screening and relaxations of candidate slabs, 3 runs (at most 96 atoms): from 17 s (1 face) to 91 s (13 faces) on 16 vCPUs (Intel Xeon), summing to 2.3 min.", "r²SCAN relaxation in a fixed cell, 4 runs (spin-polarised, cell with vacuum, 4 steps): from 9 s (8 atoms, 225 k-points) to 2.3 min (40 atoms, 45 k-points) on 16 vCPUs (AMD EPYC), summing to 5.2 min.", "r²SCAN single point, 3 runs (spin-polarised): from 25 s (8 atoms, 529 k-points, cell with vacuum) to 86 s (4 atoms, 4,991 k-points) on 4 vCPUs (AMD EPYC), summing to 2.6 min.", "r²SCAN single point, 5 runs (spin-polarised): from 34 s (4 atoms, 5,313 k-points) to 4.9 min (40 atoms, 92 k-points, cell with vacuum) on 16 vCPUs, summing to 11 min.", "Together these used 5.3 vCPU-hours.", "These runs were for 4 cuts of its faces together."]}}